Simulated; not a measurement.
{"reaction": "[WO₂(C₂H₄NO₂)(OH)(H₂O)] + C₂H₅NO₂ ⇌ [WO₂(C₂H₄NO₂)(C₂H₅NO₂)(OH)] + H₂O", "what": "Exchange of hydroxide, oxide or water for C₂H₅NO₂, to give W(VI) with 2 × glycinate, at a net charge of 0", "ligand": {"name": "glycinate", "as_a_neutral_molecule": "C₂H₅NO₂", "SMILES_without_its_movable_protons,_and_with_its_donors_numbered": "[NH2:1]CC([O-:2])=[O:3]"}, "about": "An equilibrium in water at 25 °C and infinite dilution, of the sort that decides what wet etches, cleans and polishes dissolve and keep in solution. A complex here has one central atom, and is given in its lowest form found, with whatever number of bound waters that has. Ions and ligands are crossed to fill series, so many of these species would really precipitate, polymerise or react further, or form too slowly to be seen, and none of that is considered.", "series": ["Exchange of hydroxide, oxide or water for C₂H₅NO₂, to give M(VI) with 2 × glycinate, at a net charge of 0", "Exchange of hydroxide, oxide or water for L, with a charge of 0, to give W(VI) with 2 × L, at a net charge of 0", "Exchange of hydroxide, oxide or water for C₂H₅NO₂, to give W(VI) with n × glycinate, at a net charge of 0", "Exchange of hydroxide, oxide or water for C₂H₅NO₂, to give W(VI) with 2 × glycinate, at a net charge of q"], "method": {"solvent": "There are two models of the water, both inside a continuum. The fuller one gives each solute 12 explicit outer waters, beyond any that are bound to its centre. The other has no outer waters. The continuum has no hydrogen bonds, and hydrates small or highly charged ions too weakly, so without outer waters a reaction that neutralises charge is often too favourable by many powers of ten.", "structures": "The learned potential OrbMol-v2, with a cheap continuum and corrections from DFT, searched the number of bound waters, the donors, the protons' places, the shape and the conformation. The lowest forms were then relaxed in B3LYP-D4 by PySCF, in C-PCM water with SMD's radii, with def2-SVP on H to F, def2-TZVP on heavier atoms (less the main groups' f functions), and diffuse functions on N, chalcogens and halogens. They were ranked by their free energy in ωB97M-V, the main method, less 8 kJ/mol for each bound water, which is our estimate of its gain from outer waters. The lowest was given outer waters, as were any close second and any likely form with one or two more bound waters, which may last only among outer ones. The lowest of those was then taken, by that method and the potential's vibrations, or by DFT's own where those were in doubt. It's used in every method. The model with no outer waters uses the form from which that cluster was begun, which needn't be its own lowest. Except under its clusters, a species is described below as it is with no outer waters.", "outer_waters": "The learned potential searched about 250 arrangements of the outer waters on that form, and B3LYP-D4 relaxed the whole of the likeliest cluster in which the solute keeps its protons and ligands. Its vibrations are from one-sided differences of DFT's forces, less the potential's estimate of their anharmonic error. A solute X has the chemical potential of X(H₂O)₁₂, less that of (H₂O)₁₂ at a twelfth of the liquid's concentration. One minimum so stands for the liquid's many arrangements. Bound waters may come off as it relaxes, which leaves more than 12 outer ones, and those further ones are subtracted at water's own chemical potential. The solute's conformation isn't searched again among the waters, so it may keep an inner hydrogen bond that they would really open. A free ligand, or an ion with only water's ligands, usually has the mean of two or three independent searches. Any CCSD(T) value with outer waters is ωB97M-V's, plus what CCSD(T) changes in the reaction without them, in which each proton is for this counted as H₃O⁺ less H₂O. There is none if a species has another form among the waters.", "free_energies": "All methods share the terms for nuclear motion: a rigid rotor with B3LYP-D4's unscaled harmonic vibrations, from differences of its forces, with Grimme's free-rotor entropy for modes under about 100 cm⁻¹. Small imaginary wavenumbers, which waters' nearly free turns often give, count as real. The terms include the spin's multiplicity and the symmetry number, which for a complex and its clusters is that of its donors on the nearest ideal polyhedron, halved if it's chiral and its ligand isn't. A linear complex has the whole molecule's, if that is larger. Other forms, conformers and orbital degeneracy aren't counted. Solutes are at 1 mol/L, and water is the pure liquid.", "stand_ins": "So it searched again, with a closed-shell element standing in for the centre, for the outer waters of [WO₂(C₂H₄NO₂)(OH)(H₂O)], and for the outer waters of [WO₂(C₂H₄NO₂)(C₂H₅NO₂)(OH)]. DFT relaxed both results with the real element, and the second was taken if it was clearly lower or a new form.", "energies": "Final energies are single points by PySCF, in the def2-TZVPD basis with density fitting, in SMD's continuum of water at 25 °C, with SMD18's radii for Br and I and at least 2 Å for each metal. Elements past Kr have def2's scalar-relativistic core potentials, and there is no other relativity, no spin–orbit coupling and no counterpoise correction. The second continuum is C-PCM, with 1.2 times the van der Waals radii (1.32 Å for H, and at least 2.4 Å for metals) and no surface tensions. The values in a vacuum are on the same structures. There most ions with two or more negative charges don't bind their last electrons, which only the basis holds in. CCSD(T) is a composite estimate of its basis limit in a vacuum, with ωB97M-V's solvation energy added: Hartree–Fock in quadruple zeta, MP2's correlation extrapolated from triple and quadruple zeta (both by PySCF), and Psi4's DLPNO-CCSD(T) less its local MP2 in triple zeta, with its normal cut-offs, but for a tight one on pairs and looser ones on triples. The bases are jun-cc-pV(n+d)Z for H, B to F and Al to Cl, cc-pwCVnZ for the d block, and aug-cc-pwCVnZ less its highest diffuse shell for the heavier p block, with core potentials from Cu on. The d block's outer cores and the heavier p block's d shells are correlated, and other cores are frozen. On 14 small reactions of ours, the local approximation was 0.014 eV (0.6% of their mean size) from canonical CCSD(T) on average, and at most 0.04 eV (3%), and bound every complex a little too weakly. The local approximation can err more for a metal's oxo ions than for other species. On seven such reactions it was within 0.04 eV of canonical CCSD(T) for four, and off by 1.0, 2.2 and 2.3 powers of ten for the rest, the last being for HMnO₄'s pKa with no outer waters, which it puts at −2.0 against the canonical −4.3 (about 50% off).", "water": "With outer waters, a water molecule's chemical potential is the step from (H₂O)₁₂ to (H₂O)₁₃, by the means of about 16 searches of each. Without them, it's that of one molecule in the continuum, at 55.34 mol/L.", "properties": "Charges, spins and Wiberg's bond orders are of ωB97M-V's orbitals in SMD, in intrinsic atomic orbitals that are built on the free atoms' Hartree–Fock orbitals. The frontier levels are that calculation's too, where the lowest empty one is often a diffuse state, and the dipole is about the centre of mass.", "tests": "Of 464 species that were searched again with twice the starts, 13 came out over 14 kJ/mol lower with outer waters, which is 2.5 powers of ten in a constant, and 13 as much higher. The largest fall was 25 kJ/mol. Of 925 searches of outer waters on ions that had several, 1 ended over 25 kJ/mol above their middle one, or the lower of two. Such a stray is left out, but wouldn't be noticed in a complex with a ligand, which nearly always has only one. In 189 reactions with no outer waters, ωB97M-V/def2-QZVPPD was 2.9 kJ/mol from the main method on average (4.2% of their free energies' mean size). In 189 reactions with no outer waters, ωB97M-V by Psi4 was 0.9 kJ/mol from the main method on average (1.3% of their free energies' mean size).", "runs": "The runs below include those on rival forms, whose warnings needn't apply to the forms that are used."}, "results": [{"model": "with 12 outer waters", "equation": "[WO₂(C₂H₄NO₂)(OH)(H₂O)] + C₂H₅NO₂ ⇌ [WO₂(C₂H₄NO₂)(C₂H₅NO₂)(OH)] + H₂O", "known_error": "We found too few measured constants of this sort to check it. As a rough guide, this is the check of our binding constants. Against 553 binding constants that were measured, or follow from measured constants, ωB97M-V's values with 12 outer waters were 2.5 powers of ten off on average (50% of their mean size), with a mean error of +1.8.", "scatter": "Independent searches of one solute's outer waters scatter by about 6 kJ/mol, which here is a standard deviation of about 1.5 in the value.", "log₁₀ K of exchange": {"ωB97M-V": -2.1, "PBE0-D3(BJ)": -1.8, "r²SCAN-D4": -2.7, "CCSD(T)": -1.8}, "agreement": "The 4 methods agree in sign, and span 0.9, or 43% of ωB97M-V's value. They share the structures and the model of the water, whose errors aren't in that spread."}, {"model": "with no outer waters", "equation": "[WO₂(C₂H₄NO₂)(OH)(H₂O)] + C₂H₅NO₂ ⇌ [WO₂(C₂H₄NO₂)(C₂H₅NO₂)(OH)] + H₂O", "known_error": "We found too few measured constants of this sort to check it. As a rough guide, this is the check of our binding constants. Against 553 binding constants that were measured, or follow from measured constants, ωB97M-V's values with no outer waters were 9.3 powers of ten off on average (185% of their mean size), with a mean error of +9.3.", "log₁₀ K of exchange": {"ωB97M-V": 2.9, "PBE0-D3(BJ)": 2.7, "r²SCAN-D4": 2.7, "LC-ωPBE-D3(BJ)": 3.2, "CCSD(T)": 3.2}, "agreement": "The 5 methods agree in sign, and span 0.5, or 17% of ωB97M-V's value. They share the structures and the model of the water, whose errors aren't in that spread.", "in_another_continuum": {"ωB97M-V in C-PCM": 4.4}}], "free_energy's_parts_kJ_per_mol": {"ωB97M-V energy in a vacuum": -33.8, "ωB97M-V SMD solvation": -3.5, "B3LYP-D4 nuclear motion, with spin and symmetry": 20.7, "total with no outer waters": -16.6, "ωB97M-V change to the model with outer waters": 28.6, "total with 12 outer waters": 11.9}, "species": [{"species": "[WO₂(C₂H₄NO₂)(OH)(H₂O)]", "spin": "singlet", "coordination_number": 6, "shape": "distorted octahedral", "opposite_each_other": ["H₂O and O", "O and amine N of C₂H₄NO₂"], "bonds_to_the_centre": [{"donor": "carboxyl O of C₂H₄NO₂", "B3LYP-D4_lengths_Å": [2.037], "ωB97M-V_bond_orders": [0.53]}, {"donor": "amine N of C₂H₄NO₂", "B3LYP-D4_lengths_Å": [2.345], "ωB97M-V_bond_orders": [0.29]}, {"donor": "O", "B3LYP-D4_lengths_Å": [1.728, 1.743], "ωB97M-V_bond_orders": [1.71, 1.64]}, {"donor": "OH", "B3LYP-D4_lengths_Å": [1.911], "ωB97M-V_bond_orders": [0.82]}, {"donor": "H₂O", "B3LYP-D4_lengths_Å": [2.368], "ωB97M-V_bond_orders": [0.2]}], "ωB97M-V_charges_e": {"W": 2.04, "C₂H₄NO₂": -0.38, "H₂O": 0.14, "O, on average": -0.71, "OH": -0.39}, "most_positive_proton": {"on": "O", "ωB97M-V_charge_e": 0.436, "B3LYP-D4_bond_length_Å": 0.971}, "ωB97M-V_levels_eV": {"highest filled": -10.525, "lowest empty": 0.574}, "ωB97M-V_dipole_D": 15.75, "ωB97M-V_SMD_solvation_energy_kJ_per_mol": -190.1, "CCSD_T1_diagnostic": 0.0205, "B3LYP-D4_zero_point_energy_kJ_per_mol": 302.2, "symmetry_number": 0.5, "searched": {"relaxations by the learned potential": 704, "constitutions ranked by DFT": 89, "forms that DFT began to relax": 21}, "other_forms": [{"form": "[WO₂(C₂H₅NO₂)(OH)₂(H₂O)]", "spin": "singlet", "shape": "octahedral", "donors": {"carboxyl O of C₂H₅NO₂": 1, "H₂O": 1, "OH": 2, "O": 2}, "the_ligands'_movable_protons_are_on": {"amine N": 1}, "free_energy_above_it_with_no_outer_waters_kJ_per_mol": {"ωB97M-V": 3.2, "PBE0-D3(BJ)": 2.3, "r²SCAN-D4": -8.1, "LC-ωPBE-D3(BJ)": 6.2}}, {"form": "[WO₂(C₂H₅NO₂)(OH)₂]", "spin": "singlet", "shape": "trigonal bipyramidal", "donors": {"carboxyl O of C₂H₅NO₂": 1, "OH": 2, "O": 2}, "the_ligands'_movable_protons_are_on": {"amine N": 1}, "free_energy_above_it_with_no_outer_waters_kJ_per_mol": {"ωB97M-V": 1.5, "PBE0-D3(BJ)": -3.8, "r²SCAN-D4": -8.3, "LC-ωPBE-D3(BJ)": 3.0}}], "forms_compared_with_outer_waters": {"about": "Each is from its own search, and as DFT left it. Their free energies are by ωB97M-V and the learned potential's vibrations, and are unsure by about 10 kJ/mol. ", "forms": [{"form": "[WO₂(C₂H₄NO₂)(OH)(H₂O)]", "spin": "singlet", "shape": "octahedral", "donors": {"amine N of C₂H₄NO₂": 1, "carboxyl O of C₂H₄NO₂": 1, "H₂O": 1, "O": 2, "OH": 1}, "free_energy_kJ_per_mol": 0}, {"form": "[WO₂(C₂H₅NO₂)(OH)₂(H₂O)]", "spin": "singlet", "shape": "octahedral", "donors": {"carboxyl O of C₂H₅NO₂": 1, "H₂O": 1, "OH": 2, "O": 2}, "the_ligands'_movable_protons_are_on": {"amine N": 1}, "free_energy_kJ_per_mol": 3}]}, "its_clusters_with_outer_waters": [{"hydrogen_bonds_given_to_the_outer_waters": 4, "hydrogen_bonds_taken_from_them": 5, "ωB97M-V_charge_on_them_e": 0.11, "B3LYP-D4_bonds_to_the_centre_Å": {"carboxyl O of C₂H₄NO₂": [2.051], "amine N of C₂H₄NO₂": [2.327], "O": [1.74, 1.76], "OH": [1.892], "H₂O": [2.242]}, "ωB97M-V_chemical_potential_less_that_with_no_outer_waters_kJ_per_mol": -15.4}]}, {"species": "C₂H₅NO₂", "spin": "singlet", "the_ligands'_movable_protons_are_on": {"amine N": 1}, "most_positive_proton": {"on": "N", "ωB97M-V_charge_e": 0.39, "B3LYP-D4_bond_length_Å": 1.029}, "ωB97M-V_most_negative_donor's_charge_e": -0.76, "ωB97M-V_levels_eV": {"highest filled": -9.966, "lowest empty": 1.012}, "ωB97M-V_dipole_D": 15.44, "ωB97M-V_SMD_solvation_energy_kJ_per_mol": -195.6, "CCSD_T1_diagnostic": 0.016, "B3LYP-D4_zero_point_energy_kJ_per_mol": 213.5, "symmetry_number": 1, "searched": {"relaxations by the learned potential": 264, "constitutions ranked by DFT": 4, "forms that DFT began to relax": 11}, "its_clusters_with_outer_waters": [{"hydrogen_bonds_given_to_the_outer_waters": 3, "hydrogen_bonds_taken_from_them": 3, "ωB97M-V_charge_on_them_e": -0.06, "ωB97M-V_chemical_potential_less_that_with_no_outer_waters_kJ_per_mol": -8.4}, {"hydrogen_bonds_given_to_the_outer_waters": 2, "hydrogen_bonds_taken_from_them": 3, "ωB97M-V_charge_on_them_e": -0.11, "ωB97M-V_chemical_potential_less_that_with_no_outer_waters_kJ_per_mol": -5.4}, {"hydrogen_bonds_given_to_the_outer_waters": 3, "hydrogen_bonds_taken_from_them": 5, "ωB97M-V_charge_on_them_e": -0.12, "ωB97M-V_chemical_potential_less_that_with_no_outer_waters_kJ_per_mol": -6.4}]}, {"species": "[WO₂(C₂H₄NO₂)(C₂H₅NO₂)(OH)]", "spin": "singlet", "coordination_number": 6, "shape": "distorted octahedral", "opposite_each_other": ["O and amine N of C₂H₄NO₂", "O and carboxyl O of C₂H₅NO₂", "OH and carboxyl O of C₂H₄NO₂"], "bonds_to_the_centre": [{"donor": "carboxyl O of C₂H₄NO₂", "B3LYP-D4_lengths_Å": [2.048], "ωB97M-V_bond_orders": [0.51]}, {"donor": "carboxyl O of C₂H₅NO₂", "B3LYP-D4_lengths_Å": [2.208], "ωB97M-V_bond_orders": [0.29]}, {"donor": "amine N of C₂H₄NO₂", "B3LYP-D4_lengths_Å": [2.358], "ωB97M-V_bond_orders": [0.28]}, {"donor": "O", "B3LYP-D4_lengths_Å": [1.739, 1.745], "ωB97M-V_bond_orders": [1.67, 1.62]}, {"donor": "OH", "B3LYP-D4_lengths_Å": [1.923], "ωB97M-V_bond_orders": [0.81]}], "ωB97M-V_charges_e": {"W": 2.03, "C₂H₄NO₂": -0.41, "C₂H₅NO₂": 0.24, "OH": -0.41, "O, on average": -0.73}, "the_ligands'_movable_protons_are_on": {"amine N": 1}, "most_positive_proton": {"on": "O", "ωB97M-V_charge_e": 0.411, "B3LYP-D4_bond_length_Å": 0.971}, "ωB97M-V_levels_eV": {"highest filled": -10.295, "lowest empty": 0.557}, "ωB97M-V_dipole_D": 29.92, "ωB97M-V_SMD_solvation_energy_kJ_per_mol": -358.4, "CCSD_T1_diagnostic": 0.0199, "B3LYP-D4_zero_point_energy_kJ_per_mol": 455.5, "symmetry_number": 0.5, "searched": {"relaxations by the learned potential": 264, "constitutions ranked by DFT": 31, "forms that DFT began to relax": 9}, "other_forms": [{"form": "[WO₂(C₂H₄NO₂)₂]", "spin": "singlet", "shape": "octahedral", "donors": {"amine N of C₂H₄NO₂": 2, "carboxyl O of C₂H₄NO₂": 2, "O": 2}, "free_energy_above_it_with_no_outer_waters_kJ_per_mol": {"ωB97M-V": 10.4, "PBE0-D3(BJ)": 6.3, "r²SCAN-D4": 15.7, "LC-ωPBE-D3(BJ)": 7.3}}, {"form": "[WO₂(C₂H₄NO₂)(C₂H₅NO₂)(OH)(H₂O)]", "spin": "singlet", "shape": "octahedral", "donors": {"carboxyl O of C₂H₄NO₂": 1, "carboxyl O of C₂H₅NO₂": 1, "OH": 1, "O": 2, "H₂O": 1}, "the_ligands'_movable_protons_are_on": {"amine N": 1}, "free_energy_above_it_with_no_outer_waters_kJ_per_mol": {"ωB97M-V": 36.1, "PBE0-D3(BJ)": 31.8, "r²SCAN-D4": 23.9, "LC-ωPBE-D3(BJ)": 43.0}}], "B3LYP-D4_harmonic_wavenumbers_cm⁻¹": "40 50 56 68 78 119 126 151 167 171 190 206 226 254 271 281 297 325 355 359 434 512 528 583 592 605 617 670 722 754 878 892 900 927 938 955 1032 1078 1084 1099 1101 1168 1313 1320 1331 1356 1362 1396 1423 1443 1491 1576 1585 1587 1664 1704 3086 3107 3143 3174 3414 3491 3496 3498 3562 3776", "B3LYP-D4_atoms_Å": "W 0.000 0.000 0.000; N 1.359 0.528 -1.853; C 1.774 1.937 -1.848; C 1.577 2.542 -0.467; O 0.850 1.829 0.355; O 2.044 3.632 -0.162; H 2.175 -0.087 -1.825; H 0.853 0.302 -2.712; H 2.823 2.066 -2.150; H 1.152 2.518 -2.544; N -1.846 2.122 -3.765; C -2.334 2.912 -2.604; C -1.869 2.324 -1.275; O -1.231 1.215 -1.371; O -2.132 2.941 -0.240; H -2.171 1.146 -3.721; H -0.818 2.094 -3.800; H -3.432 2.931 -2.637; H -1.960 3.939 -2.705; O -0.714 -1.385 -1.126; O -1.157 0.177 1.295; O 1.295 -0.949 0.667; H -2.178 2.525 -4.652; H -1.490 -1.150 -1.661", "its_clusters_with_outer_waters": [{"hydrogen_bonds_given_to_the_outer_waters": 5, "hydrogen_bonds_taken_from_them": 6, "ωB97M-V_charge_on_them_e": -0.01, "B3LYP-D4_bonds_to_the_centre_Å": {"carboxyl O of C₂H₄NO₂": [2.058], "carboxyl O of C₂H₅NO₂": [2.182], "amine N of C₂H₄NO₂": [2.319], "O": [1.747, 1.751], "OH": [1.912]}, "ωB97M-V_chemical_potential_less_that_with_no_outer_waters_kJ_per_mol": -2.6}], "the_first_cluster's_B3LYP-D4_atoms_Å": "W 0.000 0.000 0.000; N 1.555 0.504 -1.645; C 2.232 1.783 -1.399; C 2.087 2.187 0.058; O 1.193 1.510 0.729; O 2.744 3.096 0.553; H 2.255 -0.254 -1.704; H 1.072 0.526 -2.550; H 3.300 1.744 -1.658; H 1.771 2.580 -2.002; N -2.648 1.994 -3.076; C -2.482 3.084 -2.085; C -1.536 2.691 -0.956; O -0.859 1.632 -1.165; O -1.468 3.412 0.052; H -3.094 1.148 -2.650; H -1.745 1.655 -3.465; H -3.465 3.340 -1.670; H -2.078 3.970 -2.594; O -0.917 -1.015 -1.336; O -1.219 0.269 1.222; O 1.009 -1.284 0.631; H -3.234 2.304 -3.859; H -1.866 -0.721 -1.530; O -0.425 0.363 -3.971; H -0.668 -0.364 -3.369; H -0.378 -0.039 -4.851; O 4.063 -4.580 1.451; H 4.551 -5.022 0.740; H 3.178 -5.026 1.469; O -4.159 -2.983 -1.949; H -3.267 -3.333 -1.714; H -4.342 -3.329 -2.836; O -3.979 0.526 0.733; H -4.363 1.436 0.726; H -3.045 0.612 1.013; O -1.563 -3.661 -1.166; H -1.087 -4.199 -1.818; H -1.221 -2.741 -1.287; O -0.245 -3.731 1.323; H 0.234 -2.885 1.197; H -0.755 -3.826 0.489; O 1.583 -5.729 1.590; H 1.424 -6.360 0.872; H 0.903 -5.016 1.463; O 3.796 -1.422 -1.863; H 3.831 -1.669 -0.904; H 3.546 -2.238 -2.321; O -3.503 5.049 0.775; H -2.719 4.538 0.453; H -3.652 5.735 0.107; O -5.276 2.962 0.664; H -4.683 3.755 0.682; H -5.751 3.025 -0.179; O -3.426 -0.347 -1.743; H -3.716 -0.050 -0.837; H -3.815 -1.244 -1.886; O 3.708 -1.911 0.816; H 2.742 -1.741 0.853; H 3.817 -2.865 1.044"}], "run_times": ["a search by a learned potential (OrbMol-v2, with a cheap continuum), with single points by B3LYP-D4 in C-PCM water in PySCF, 5 runs (3 to 23 atoms): 18 to 480 s each on 8 vCPUs (AMD EPYC, Intel Xeon).", "relaxation of the likeliest forms by B3LYP-D4 in C-PCM water, in PySCF, 4 runs (17 to 20 atoms): 130 to 955 s each on 8 vCPUs (AMD EPYC).", "a search by a learned potential (OrbMol-v2, with a cheap continuum), with single points and forces by B3LYP-D4 in C-PCM water in PySCF, 2 runs (23 atoms): 600 to 731 s each on 8 vCPUs (AMD EPYC).", "relaxation of the likeliest forms by B3LYP-D4 in C-PCM water, in PySCF, 3 runs (3 to 10 atoms): 17 to 198 s each on 4 vCPUs (AMD EPYC).", "vibrations by B3LYP-D4 in C-PCM water, in PySCF, 2 runs (3 to 10 atoms): 5 to 87 s each on 4 vCPUs (AMD EPYC).", "def2-TZVPD single points in PySCF, in four functionals in SMD water, and in ωB97M-V also in C-PCM and a vacuum, 12 runs (3 to 21 atoms): 11 to 952 s each on 4 vCPUs (AMD EPYC, Intel Xeon).", "vibrations by B3LYP-D4 in C-PCM water, in PySCF, 6 runs (17 to 27 atoms): 257 to 1,176 s each on 16 vCPUs (AMD EPYC).", "a search for forms with more bound waters by a learned potential (OrbMol-v2, with a cheap continuum), with single points by B3LYP-D4 in C-PCM water in PySCF, 2 runs (23 to 27 atoms): 83 to 107 s each on 8 vCPUs (AMD EPYC).", "a search of outer waters by a learned potential (OrbMol-v2, with a cheap continuum), 6 runs (46 to 60 atoms): 730 to 1,418 s each on 32 vCPUs (AMD EPYC, Intel Xeon).", "relaxation with outer waters by B3LYP-D4 in C-PCM water, in PySCF, 7 runs (46 to 56 atoms): 357 to 1,467 s each on 16 vCPUs (AMD EPYC, Intel Xeon).", "a search of outer waters by a learned potential (OrbMol-v2, with a cheap continuum), with a closed-shell stand-in for the centre, 3 runs (53 to 60 atoms): 929 to 1,873 s each on 32 vCPUs (AMD EPYC, Intel Xeon).", "def2-TZVPD single points in PySCF, in three functionals in SMD water, 3 runs (53 to 60 atoms): 855 to 1,403 s each on 32 vCPUs (AMD EPYC, Intel Xeon).", "vibrations with outer waters by B3LYP-D4 in C-PCM water, in PySCF, 8 runs (46 to 60 atoms): 1,447 to 2,920 s each on 32 vCPUs (AMD EPYC).", "def2-TZVPD single points in PySCF, in three functionals in SMD water, 3 runs (46 atoms): 569 to 579 s each on 16 vCPUs (AMD EPYC).", "a search by a learned potential (OrbMol-v2, with a cheap continuum), with single points and forces by B3LYP-D4 in C-PCM water in PySCF (30 atoms): 1,348 s on 16 vCPUs (AMD EPYC).", "relaxation of the likeliest forms by B3LYP-D4 in C-PCM water, in PySCF (27 atoms): 815 s on 16 vCPUs (AMD EPYC).", "def2-TZVPD single points in PySCF, in four functionals in SMD water, and in ωB97M-V also in C-PCM and a vacuum, 3 runs (24 to 27 atoms): 667 to 1,028 s each on 8 vCPUs (AMD EPYC).", "relaxation with outer waters by B3LYP-D4 in C-PCM water, in PySCF, 2 runs (60 atoms): 925 to 1,606 s each on 32 vCPUs (AMD EPYC)."]}